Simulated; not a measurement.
{"formula": "FePuF5", "space_group": "C2/c", "property": "band gap", "method": {"name": "HSE06, without phonons or spin–orbit coupling", "program": "dft", "known_error": "We have no test on such magnets, and in our tests on four magnetic dioxides of actinides HSE06 missed the measured gap by 0.3 eV on average."}, "notes": ["Whether the gap is direct is judged in the zone of the magnetic cell, which is twice as large as the crystal's primitive cell and folds its bands.", "Excitations within a partly filled d shell can absorb light far below this gap.", "Spin–orbit coupling, which is left out, splits a partly filled f shell, and may change this gap markedly.", "The remaining notes are on the crystal's structure and ground state.", "A partly filled 5f shell has several states in r²SCAN, and a calculation can end in one that is up to 0.1 eV per atom above the lowest, with another gap and another ranking of the magnetic orders.", "r²SCAN puts the filled 5f levels of plutonium too high and the empty ones too low, so the real gap may be much wider than r²SCAN's, as it was by 1.5 to 2 eV in our tests of three dioxides.", "r²SCAN+U can choose the wrong magnetic order, or give one to a crystal that really has none."], "caution": "The crystal's structure or ground state is in some doubt; see the notes after the results.", "values": {"band_gap_eV": 3.42, "gap_type": "direct", "least_direct_gap_eV": 3.42, "band_gap_with_spin_orbit_eV": null, "sizes_of_the_largest_moments_within_atomic_spheres_μB": {"Pu": 4.37, "Fe": 3.44}}, "structure": {"cell": {"a": 9.318, "b": 6.837, "c": 7.925, "beta": 115.25}, "sites": [["Fe", "4a", 0, 0, 0], ["Pu", "4e", 0, 0.4524, 0.25], ["F", "4e", 0, 0.1055, 0.25], ["F", "8f", 0.0135, 0.3114, 0.9736], ["F", "8f", 0.2336, 0.0256, 0.6232]], "relaxed_in": "r²SCAN+U (U = 2.5 eV on Fe)", "starting_structure": "a calculated one from the Alexandria database"}, "ground_state": {"method": "r²SCAN+U", "program": "dft", "energy_above_hull_meV_per_atom": 92, "band_gap_eV": 1.24, "band_gap_with_spin_orbit_eV": 1.05, "magnetic_order": "antiferromagnetic"}, "notes_on_the_results": {"notes": ["HSE06 with spin–orbit coupling isn't set up here for magnets. The change that the coupling makes in r²SCAN+U would leave a gap of 3.23 eV, but what it does to this partly filled shell there needn't hold in HSE06.", "The remaining notes are on the crystal's structure and ground state.", "The ground state's moments on plutonium are the spins alone, without the orbital moments that spin–orbit coupling brings. The real moments on plutonium, and their order, may be quite different, or they may vanish.", "The ground state's band edges weren't searched for again with spin–orbit coupling, so its gap with that may be too wide."]}, "run_times": {"this_property": ["HSE06 single point with band energies, 2 runs (28 atoms, 18 k-points, bands at 8 k-points, spin-polarised): 21 to 23 min each on 16 vCPUs (Intel Xeon).", "PBEsol+U single point, 2 runs (28 atoms, 8 k-points, spin-polarised): 48 s to 3.1 min each on 4 vCPUs (Intel Xeon).", "PBEsol+U search for the lowest filling of the orbitals (28 atoms, 8 k-points, spin-polarised, light settings): 7.2 min on 4 vCPUs (Intel Xeon).", "Together these used 12 vCPU-hours."]}}